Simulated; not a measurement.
{"formula": "Bi3AsS3", "space_group": "P2_1/m", "property": "band gap under pressure", "method": {"name": "r²SCAN+rVV10, from cells of slightly less and more volume with the shape and atoms relaxed, at 0 K", "program": "dft", "known_error": "In our tests of r²SCAN on nine mostly stiff crystals without moments, the gap's dE/d ln V was on average 1.0 eV from the measured one and its dE/dP 7 meV per GPa, though a soft crystal's error per GPa can be many times that."}, "notes": ["Its molecules, chains or layers are only weakly bound to one another, so the modulus, and any slope per GPa, is rough.", "The remaining notes are on the crystal's structure and ground state.", "Without spin–orbit coupling, the gap in r²SCAN+rVV10 of a compound of Pb, Bi or Po can be far wider than the real one, as it is in PbTe and Bi₂Te₃.", "With spin–orbit coupling a gap in r²SCAN+rVV10 is usually too narrow, so it needn't be nearer the real one than the gap without."], "caution": "Some of these results are doubtful; see the notes after them.", "values": {"gap_slope_with_pressure_meV_per_GPa": -144, "gap_slope_with_log_volume_eV": 4.57, "least_direct_gap_slope_with_log_volume_eV": 4.13, "hydrostatic_bulk_modulus_GPa": 31.8}, "structure": {"cell": {"a": 8.153, "b": 4.124, "c": 11.46, "beta": 100.09}, "sites": [["Bi", "2e", 0.093, 0.25, 0.3542], ["Bi", "2e", 0.6017, 0.25, 0.352], ["Bi", "2e", 0.7271, 0.25, 0.9003], ["As", "2e", 0.663, 0.25, 0.6447], ["S", "2e", 0.0447, 0.25, 0.1235], ["S", "2e", 0.1647, 0.25, 0.628], ["S", "2e", 0.5217, 0.25, 0.1249]], "relaxed_in": "r²SCAN+rVV10", "starting_structure": "a calculated one from the Alexandria database"}, "ground_state": {"method": "r²SCAN+rVV10", "program": "dft", "energy_above_hull_meV_per_atom": 66, "band_gap_eV": 0.55, "band_gap_with_spin_orbit_eV": 0.0, "magnetic_order": "none"}, "notes_on_the_results": {"notes": ["With 2% less and more volume (steps of 0.02 in ln V), and the shape and atoms relaxed, the pressure changes by +0.72 and −0.56 GPa, which is a bulk modulus of 31.8 GPa. Each 1% of volume changes a by 0.51%, b by 0.08% and c by 0.41%, and the angles too.", "The r²SCAN+rVV10 gap changes by −94 meV when squeezed and by +89 meV when stretched, so dE/d ln V is 4.57 eV and dE/dP is −143.8 meV per GPa.", "The least direct gap changes by −82 meV when squeezed and by +83 meV when stretched, so its dE/d ln V is 4.13 eV and its dE/dP is −129.9 meV per GPa.", "Its elastic constants didn't settle whether the structure is mechanically stable, and these results are for it with its symmetry kept.", "Spin–orbit coupling closes the gap in r²SCAN+rVV10, so these values, which leave it out, may be far off.", "The remaining notes are on the crystal's structure and ground state.", "The crystal's relaxation moved far from the starting structure."]}, "run_times": {"this_property": ["r²SCAN+rVV10 relaxation in a fixed cell, 9 runs (14 atoms, 100 k-points): from 19 s (4 steps) to 30 s (7 steps) on 16 vCPUs (AMD EPYC), summing to 3.7 min.", "r²SCAN+rVV10 single point with band energies, 3 runs (14 atoms, 60 k-points): from 6 s (bands at 34 k-points) to 8 s (bands at 33 k-points) on 16 vCPUs (AMD EPYC), summing to 21 s.", "Together these used 64 vCPU-minutes."]}}